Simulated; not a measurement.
{"formula": "CaGa2Se4", "space_group": "Fddd", "property": "doping limits", "method": {"name": "r²SCAN supercells of the charged native defects, at one k-point, corrected for their size, and set against HSE06's band edges", "program": "VASP 6.6.1, with our DFT code for the band edges and the permittivity, and pydefect 0.10.1 for the correction", "known_error": "Where two crystals' limits differed by 0.75 eV or more, the one with the lower value had reached the higher measured carrier density in 26 of 26 p-type pairs, mostly against three oxides, and 36 of 47 n-type ones, and in wide gaps the limits can be too hopeful by 0.7 eV or more."}, "notes": ["The limits are from vacancies of Ca, Ga and Se; interstitial Ca, Ga and Se; the antisites Se on Ca, Se on Ga, Ca on Se, Ga on Se, Ga on Ca and Ca on Ga. Of the sites of Se, only three were calculated. Net charges are in brackets, with any spin. With its electrons paired, each is taken at its usual charges, or, if it has none, at growing charges of both signs, up to one that is too great for it, and beyond 4 only as far as its ions' full charges lead. Unpaired electrons are tried where one of those states has a level for them. A listed state needn't be the defect's stable one anywhere in the gap, and at a high charge may include carriers that the host traps beside it. The supercell has 56 atoms, and its images lie 12.3 Å apart. There, at one mean-value k-point, away from Γ, VASP relaxed 142 defect structures with PBEsol, and then, with r²SCAN, each defect's best at each charge that it held. A relaxation stops, often at its first step in the second functional, once it is predicted to gain under 4 meV more in the first or 8 meV in the second, and that gain is counted. One that runs out of steps may have up to 50 meV left. The size correction (after Kumagai and Oba) uses a static permittivity of 9.8 to 12.6 by axis.", "A limit is the Fermi level at which the first of these native defects costs nothing, and says nothing of whether a dopant dissolves or is shallow.", "The remaining notes are on the crystal's structure and ground state.", "The gap in r²SCAN is typically 20 to 30% too narrow, by our tests."], "caution": "Some of these results are doubtful; see the notes after them.", "values": {"host_band_gap_eV": 3.03, "p_type_limit_above_valence_band_eV": 0.04, "n_type_limit_below_conduction_band_eV": 0.91, "growth_for_these_limits": "the best for each doping", "are_only_lower_bounds": true}, "structure": {"origin_choice": 2, "cell": {"a": 12.737, "b": 21.107, "c": 21.213}, "sites": [["Ca", "8a", 0.125, 0.125, 0.125], ["Ca", "8b", 0.125, 0.125, 0.625], ["Ca", "16g", 0.125, 0.125, 0.3729], ["Ga", "32h", 0.0848, 0.3044, 0.2497], ["Ga", "32h", 0.1237, 0.2612, 0.7506], ["Se", "32h", 0.0021, 0.0932, 0.2486], ["Se", "32h", 0.016, 0.083, 0.7514], ["Se", "32h", -0.0016, 0.2502, 0.1631], ["Se", "32h", 0.0016, 0.2501, 0.6636]], "relaxed_in": "r²SCAN", "starting_structure": "a measured one from the Crystallography Open Database"}, "ground_state": {"method": "r²SCAN", "program": "our DFT code", "energy_above_hull_meV_per_atom": 0, "magnetic_order": "none"}, "notes_on_the_results": {"notes": ["Aligned by the mean electrostatic potential, HSE06's valence-band top lies 0.28 eV below r²SCAN's, and its conduction-band bottom 0.31 eV above r²SCAN's, whose gap is 2.44 eV with the supercell's settings. The chemical potentials are bounded by the crystal's competing phases, calculated in our DFT code with r²SCAN at 0 K. Any lower form of its own formula is ignored.", "p-type limit: 0.04 eV, counted from the valence-band top into the gap. With the Fermi level there, interstitial Ca (2+) costs nothing. The mean of this limit and that from DD-RSH-CAM's edge is too near zero to tell whether p-type doping is hindered. This is in the growth that favours p-type doping most, with chemical potentials, counted from the elements at 0 K, of −4.73 eV for Ca, −1.75 eV for Ga and 0.00 eV for Se, in equilibrium with elemental Se and solid CaGa₆Se₁₀ (structure by analogy). The limit depends on how stable solid CaGa₆Se₁₀ really is, for which only a predicted structure was used.", "In that growth, with the Fermi level at the valence-band top, the formation energies, in the order in which the donors would pin it, are −0.07 eV for interstitial Ca (2+), 0.27 eV for Se on Ga (3+), 0.47 eV for interstitial Ga (3+), 0.42 eV for the Se vacancy (2+), 0.55 eV for Se on Ga (2+, spin 1/2), 1.38 eV for Se on Ca (4+), 1.03 eV for Se on Ca (3+, spin 1/2), 0.98 eV for Se on Ca (2+), 2.53 eV for Ga on Se (5+), 1.03 eV for interstitial Ga (2+, spin 1/2), 2.52 eV for Ga on Se (4+, spin 1/2), 0.66 eV for Se on Ga (+), 2.04 eV for Ga on Se (3+), 1.46 eV for Ga on Ca (2+, spin 1/2), 2.93 eV for Ca on Se (4+), 1.08 eV for Ga on Ca (+), 1.17 eV for interstitial Ga (+), 1.21 eV for Se on Ca (+, spin 1/2), 4.08 eV for Ca on Se (3+, spin 1/2), 2.79 eV for Ga on Se (2+, spin 1/2), 3.42 eV for Ca on Se (2+), 2.25 eV for the Se vacancy (+, spin 1/2), 3.34 eV for Ga on Se (+) and 4.94 eV for Ca on Se (+, spin 1/2). Where a defect costs more at a greater charge, by these energies it never takes that charge with the Fermi level in the gap. Interstitial Ca (2+) has 8 Se at 3.02 to 3.27 Å, 4 Ga at 3.26 to 3.58 Å and 2 Ca at 3.62 Å.", "n-type limit: 0.91 eV, counted from the conduction-band bottom into the gap. With the Fermi level there, the Ca vacancy (2−) costs nothing. This is in the growth that favours n-type doping most, with chemical potentials, counted from the elements at 0 K, of −3.84 eV for Ca, −0.58 eV for Ga and −0.81 eV for Se, in equilibrium with solid CaSe from the Materials Project and solid GaSe from the Materials Project.", "In that growth, with the Fermi level at the conduction-band bottom, the formation energies, in the order in which the acceptors would pin it, are −1.83 eV for the Ca vacancy (2−), −1.43 eV for the Ga vacancy (3−), −0.35 eV for Ga on Ca (−), −0.46 eV for interstitial Se (2−), −0.04 eV for the Ga vacancy (2−, spin 1/2), 0.25 eV for Se on Ca (2−), 0.13 eV for Ca on Ga (−), 0.64 eV for Se on Ca (4−), 0.51 eV for the Se vacancy (2−), 0.91 eV for Se on Ca (3−, spin 1/2), 1.42 eV for Ga on Se (3−), 0.53 eV for the Ca vacancy (−, spin 1/2), 1.44 eV for Ga on Se (2−, spin 1/2), 3.11 eV for Ca on Se (4−), 1.09 eV for interstitial Se (−, spin 1/2), 1.13 eV for the Se vacancy (−, spin 1/2), 3.80 eV for Ca on Se (2−), 2.04 eV for Ga on Se (−) and 2.25 eV for Se on Ca (−, spin 1/2). Where a defect costs more at a greater charge, by these energies it never takes that charge with the Fermi level in the gap. Around the Ca vacancy (2−), its 8 nearest Se (at first 3.15 to 3.18 Å away) move about 0.05 Å outwards.", "HSE06 often falls short in a gap this wide. DD-RSH-CAM, a hybrid whose exact exchange follows the crystal's screening in r²SCAN, puts the band edges 3.5 eV apart, by our DFT code and without spin–orbit coupling. With its edges in place of HSE06's, the same defects would give a p-type limit of 0.22 eV and an n-type limit of 1.23 eV. In our tests on four oxides and nitrides, published n-type limits lay within about 0.2 eV of DD-RSH-CAM's, and three p-type ones between the two hybrids'.", "Se on Ca (5+) is left out, since it doesn't hold that charge here, and takes electrons from the valence band or from distant atoms. Ca on Se (−) and Ca on Se (3−) are left out, since each doesn't hold that charge here, and gives electrons to the conduction band or to distant atoms. Whether a defect holds a charge was tested only in PBEsol or r²SCAN, so a state that is left out might be held with the Fermi level between r²SCAN's band edge and HSE06's. The p-type limit lies beyond r²SCAN's own band edge, so such a state could pin the Fermi level sooner. A hole or an electron in a wide orbital that is made of a band's own states is taken to move with that band's edge from r²SCAN to HSE06. The formation energies above include that change, which is 0.28 eV for Ga on Ca (2+, spin 1/2) and 0.31 eV for Se on Ca (3−, spin 1/2).", "A separate study of interstitial Se found a state at a charge of +2 that isn't counted here. In the same growth it would put the p-type limit at 0.26 eV, so the one that is given may be too hopeful.", "The remaining notes are on the crystal's structure and ground state.", "An estimate puts this formula's other structure higher. It rests on a stored DFT result in our DFT code's r²SCAN+rVV10, shifted by a fit to the scale of our DFT code's r²SCAN. Only the shift depends on a structure that a learned potential relaxed."]}, "run_times": {"this_property": ["Our DFT code, r²SCAN single point (56 atoms, 2×2×2 k-mesh): 39 s on 4 vCPUs (AMD EPYC).", "Our DFT code, HSE06 single point with band energies (56 atoms, 4 k-points, bands at 3 k-points): 15 min on 32 vCPUs (AMD EPYC).", "Our DFT code, r²SCAN single point with band energies (56 atoms, 3×3×3 k-mesh, bands at 4 k-points): 35 s on 16 vCPUs (AMD EPYC).", "Our DFT code, r²SCAN DFPT Γ-point phonons, permittivity and Born charges with their ground state (56 atoms, 16 k-points, further k-points of its own for the field's response): 9.6 min on 16 vCPUs (AMD EPYC).", "pydefect, finite-size charge corrections, 185 runs: 1 to 3 s each on 4 vCPUs, summing to 6.5 min.", "Our DFT code, r²SCAN DFPT permittivity and Born charges with their ground state (56 atoms, 16 k-points, further k-points of its own for the field's response): 1.9 min on 16 vCPUs (AMD EPYC).", "Our DFT code, RPA@r²SCAN dielectric matrix at one q-point with its ground state (56 atoms, 1 k-point, 5,948 empty bands, 100 eV screening cutoff): 11 min on 16 vCPUs (AMD EPYC).", "Our DFT code, DD-RSH-CAM single point (56 atoms, 4 k-points): 12 min on 32 vCPUs (Intel Xeon).", "Our DFT code, DD-RSH-CAM's screened stand-in single point with band energies (56 atoms, 4 k-points, bands at 3 k-points): 15 min on 32 vCPUs (Intel Xeon).", "Its runs, timed or not, include those on the perfect crystal, and any on an element, but not those behind its hull of competing phases."]}}